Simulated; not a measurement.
{"formula": "LaCuMgSe3", "space_group": "P2_1/m", "property": "relaxed structure and formation energy", "method": {"name": "r²SCAN", "program": "dft", "known_error": "On compounds other than oxides and halides in our tests, it missed measured formation enthalpies by 0.06 eV per atom and volumes by 1.6% on average. Its competing phases and elements may have used any of our builds. Put on one zero, their energies agreed within 0.13 meV per atom in nine of ten, but about one magnetic run in fifty ended in another state."}, "notes": ["A learned potential took the relaxation's first steps, and DFT finished it. No distortion of lower symmetry was looked for, except any that an order of spins or orbitals brings, so the crystal may be unstable against one.", "The hull is built from a list of measured and predicted phases of these elements, in the same method. Most of those were relaxed by a learned potential and then loosely by DFT, which in a few left the potential's cell as it was.", "In our tests the cohesive energies of 22 transition metals missed by 0.4 eV per atom on average, and a compound carries its elements' errors in proportion.", "A label such as Se1 counts that element's sites, in the structure's order.", "Our list of phases has no other structure of this formula, so none was compared.", "r²SCAN puts Cu's and Ag's filled d levels too high, so such a compound's gap is typically 0.6 to 1.1 eV too narrow, and can close."], "values": {"formation_energy_eV_per_atom": -1.508, "energy_above_hull_meV_per_atom": 12, "cohesive_energy_eV_per_atom": 4.36, "band_gap_eV": 1.0, "gap_is_direct": false, "least_direct_gap_eV": 1.03, "density_g_per_cm3": 5.58, "volume_Å3_per_atom": 23.0, "magnetic_order": "none", "dimensions_of_bonding": 3, "is_polar": false, "nearest_neighbours_Å": {"Cu–Se": 2.46, "Mg–Se": 2.67, "La–Se": 3.02}, "neighbours": {"La": "7 Se at 3.02 to 3.24 Å and 1 Cu at 3.25 Å", "Cu": "4 Se (1 at 2.46, 1 at 2.49 and 2 at 2.51 Å), 2 Cu at 2.56 Å and 1 La at 3.25 Å [CuSe₄ tetrahedron, angles 102 to 118°]", "Mg": "6 Se at 2.67 to 2.80 Å [MgSe₆ octahedron, angles 87 to 94°]", "Se1": "1 Cu at 2.46 Å, 2 Mg at 2.80 Å and 3 La (2 at 3.06 and 1 at 3.24 Å)", "Se2": "3 Mg (1 at 2.67 and 2 at 2.74 Å) and 2 La at 3.02 Å", "Se3": "3 Cu (1 at 2.49 and 2 at 2.51 Å), 1 Mg at 2.77 Å and 2 La at 3.11 Å"}, "shortest_distances_of_other_pairs_Å": {"Cu–Mg": 3.44, "Mg–Mg": 3.85}, "lowest_mixture_of_other_formulas": [{"formula": "LaCuSe2", "space_group": "P2_1/c", "share_of_atoms": 0.667, "formation_energy_eV_per_atom": -1.544, "structure_is_from": "the Materials Project"}, {"formula": "MgSe", "space_group": "P6_3mc", "share_of_atoms": 0.333, "formation_energy_eV_per_atom": -1.473, "structure_is_from": "the Materials Project"}], "energy_above_that_mixture_meV_per_atom": 12}, "structure": {"cell": {"a": 8.068, "b": 4.011, "c": 8.76, "beta": 103.18}, "sites": [["La", "2e", 0.1872, 0.25, 0.2431], ["Cu", "2e", 0.0754, 0.25, 0.577], ["Mg", "2e", 0.6607, 0.25, 0.1537], ["Se", "2e", 0.1022, 0.25, 0.8629], ["Se", "2e", 0.5688, 0.25, 0.8414], ["Se", "2e", 0.7611, 0.25, 0.478]], "relaxed_in": "r²SCAN", "before_relaxation": {"source": "a calculated one from the Alexandria database", "space_group": "P2_1/m", "cell": {"a": 8.082, "b": 4.025, "c": 8.797, "beta": 102.84}, "sites": [["La", "2e", 0.185, 0.25, 0.2442], ["Cu", "2e", 0.0754, 0.25, 0.5793], ["Mg", "2e", 0.6603, 0.25, 0.1536], ["Se", "2e", 0.1017, 0.25, 0.8648], ["Se", "2e", 0.5707, 0.25, 0.8412], ["Se", "2e", 0.7592, 0.25, 0.4784]]}}, "notes_on_the_results": {"notes": ["Through its 7 Se, La shares faces with 2 La, edges with 2 La, 3 Cu and 4 Mg, and corners with 3 Cu and 6 Mg. Through its 4 Se, Cu shares edges with 3 La, 2 Cu and 2 Mg, and corners with 3 La, 2 Cu (Cu–Se–Cu 106°) and 1 Mg. Through its 6 Se, Mg shares edges with 4 La, 2 Cu and 4 Mg, and corners with 6 La and 1 Cu.", "The formation energy is relative to double hcp La, fcc Cu, hcp Mg and trigonal Se.", "The MgSe in the mixture lies 11 meV per atom below a measured form, which is in space group Fm-3m (COD 9008673).", "No moments survive from a start with parallel spins.", "The band gap is indirect, from Γ to the zone-boundary point k = (0, 0, 0.5). The least direct gap lies at the zone-boundary point k = (0, 0, 0.5). Here k is in the reciprocal axes of the conventional cell."]}, "run_times": {"relaxation_and_ground_state": ["The learned potential PET-MAD, first guess at the structure, which DFT may not use (12 atoms): 10 s on 4 vCPUs (AMD EPYC).", "r²SCAN single point, 2 runs (12 atoms): 19 s (36 k-points, spin-polarised) and 25 s (150 k-points) on 4 vCPUs (AMD EPYC).", "r²SCAN relaxation (12 atoms, 72 k-points, 5 steps): 13 s on 16 vCPUs (AMD EPYC).", "r²SCAN single point with band energies (12 atoms, 36 k-points, bands at 97 k-points): 11 s on 16 vCPUs (AMD EPYC).", "r²SCAN single point with band energies (12 atoms, 36 k-points, bands at 10 k-points): 18 s on 4 vCPUs (AMD EPYC).", "Together these used 11 vCPU-minutes."]}}